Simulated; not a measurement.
{"formula": "SrCoGe3", "space_group": "I4mm", "property": "Bader charges", "method": {"name": "r²SCAN, with Bader's analysis of the density", "program": "our DFT code", "known_error": "In our tests on over 100 crystals, our DFT code's and VASP's mean charges of an element differed by 0.01 e in the median, and by about 0.3 e at most, in perchlorates, where our DFT code's match a calculation with all the electrons."}, "notes": ["Sites are numbered by element in the order of the structure's list, and are given only where an element's atoms differ by 0.05 e or more.", "A Bader charge is not an oxidation state: in a salt it's usually smaller, and in an alloy it also counts how the atoms share the space.", "Our own script averages the atoms' charges, and gives any maximum of the density on a bond between two like atoms of a non-metal or metalloid to those atoms.", "Electrons between the atoms, as in an electride, count as an atom's unless the density has a maximum there.", "The remaining notes are on the crystal's structure and ground state.", "r²SCAN puts the magnetic metals Cr, Fe and Co too low in energy beside many of their compounds, so one that has been made can seem unstable, most of all where that element is among its competing phases."], "structure": {"cell": {"a": 4.353, "c": 9.904}, "sites": [["Sr", "2a", 0, 0, 0], ["Co", "2a", 0, 0, 0.3445], ["Ge", "2a", 0, 0, 0.5761], ["Ge", "4b", 0, 0.5, 0.2501]], "relaxed_in": "r²SCAN", "starting_structure": "a calculated one, made by putting other elements into a structure from the Materials Project or the Crystallography Open Database and relaxing it with the learned potential PET-OMat"}, "values": {"mean_charges_e": {"Sr": 1.35, "Co": -0.4, "Ge": -0.32}, "charges_of_unlike_sites_e": {"Ge1": -0.44, "Ge2": -0.25}, "mean_basin_volumes_Å3": {"Sr": 17.4, "Co": 15.0, "Ge": 20.5}}, "ground_state": {"method": "r²SCAN", "program": "our DFT code", "energy_above_hull_meV_per_atom": 36, "magnetic_order": "none"}, "run_times": {"this_property": ["Our DFT code, r²SCAN single point with Bader charges (5 atoms, 972 k-points): 22 s on 4 vCPUs (AMD EPYC)."]}}